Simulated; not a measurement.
{"formula": "Cs2CaSnCl6", "space_group": "Fm-3m", "property": "Mössbauer parameters", "of": {"nucleus": "119Sn"}, "method": {"name": "r²SCAN+rVV10", "program": "dft", "known_error": "In our tests its isomer shifts missed 27 measured ones by 0.12 mm/s on average, and its splittings were typically a quarter off, and too large for tin(II)."}, "notes": ["The parameters are for atoms at rest. Velocities are for the γ ray of 23.87 keV.", "The isomer shift is against CaSnO₃ or SnO₂, from the density at the nucleus by a straight line that is fitted to the measured shifts of 27 sites. How well it ranks similar crystals hasn't been tested.", "The values leave out spin–orbit coupling.", "The remaining notes are on the crystal's structure and ground state.", "The gap of a halide in r²SCAN+rVV10 is typically 25 to 35% too narrow, by our tests.", "With spin–orbit coupling a gap in r²SCAN+rVV10 is usually too narrow, so it needn't be nearer the real one than the gap without."], "structure": {"cell": {"a": 10.92}, "sites": [["Cs", "8c", 0.25, 0.25, 0.25], ["Ca", "4a", 0, 0, 0], ["Sn", "4b", 0.5, 0.5, 0.5], ["Cl", "24e", 0.2455, 0, 0]], "relaxed_in": "r²SCAN+rVV10", "starting_structure": "a calculated one from the Materials Project"}, "values": {"sites": {"Sn": {"isomer_shift_mm_per_s": 4.43, "quadrupole_splitting_mm_per_s": 0}}}, "ground_state": {"method": "r²SCAN+rVV10", "program": "dft", "energy_above_hull_meV_per_atom": 30, "magnetic_order": "none"}, "notes_on_the_results": {"notes": ["By Löwdin's projections, Sn's valence shell holds 1.93 s and 1.32 p electrons. These counts move charge from anions to cations, so they compare only between sites with like neighbours, and to about 0.03 electron. In a few test crystals an s electron was worth about +3.6 mm/s of shift, and a p electron −0.4."]}, "run_times": {"this_property": ["r²SCAN+rVV10 single point with electric field gradients (10 atoms, 5×5×5 k-mesh): 20 s on 4 vCPUs (Intel Xeon).", "r²SCAN+rVV10 single point (10 atoms, 5×5×5 k-mesh): 22 s on 4 vCPUs (Intel Xeon).", "Together these used 2.8 vCPU-minutes."]}}